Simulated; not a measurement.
{"formula": "BiNbO4", "space_group": "C2/c", "property": "quasiparticle band gap", "method": {"name": "G₀W₀ from r²SCAN, without phonons or spin–orbit coupling, but for the values that name the coupling", "program": "dft", "known_error": "In our tests on 47 oxides of early transition metals, G₀W₀ from r²SCAN was nearly always too wide: by 0.3 eV on average against ten band gaps, and by 1.2 against 37 edges of absorption. With Ti, V or Cr that is probably partly because our basis is incomplete."}, "notes": ["For the gap with spin–orbit coupling, each band edge is moved as the coupling moves it in r²SCAN.", "Excitons absorb light below this gap: by some tens of meV in a covalent semiconductor, by up to several tenths of an eV in an oxide, and by 1 to 4 eV where molecular ions or separate groups, such as NO₂⁻ or VO₄³⁻, hold them.", "The DFT code gives the quasiparticle levels, and our own scripts extrapolate them in plane waves and k-points and interpolate them onto a denser mesh of k-points.", "Coordinates of k are in the reciprocal axes of the conventional cell."], "caution": "The crystal's structure or ground state is in some doubt; see the notes after the results.", "values": {"band_gap_eV": 3.91, "gap_type": "indirect", "valence_top_at": "near k = (0.66, 0, −0.43)", "conduction_bottom_at": "near k = (0.47, 0.03, −0.48)", "least_direct_gap_eV": 4.0, "least_direct_gap_at": "near k = (0.61, 0, −0.46)", "numerical_error_eV": 0.08, "quasiparticle_weight_at_valence_top": 0.77, "quasiparticle_weight_at_conduction_bottom": 0.78, "gap_between_the_same_states_in_r²SCAN_eV": 2.94, "gap_between_the_same_states_with_bare_exchange_eV": 11.7, "band_gap_with_spin_orbit_eV": 3.66, "gap_type_with_spin_orbit": "indirect, but nearly direct", "least_direct_gap_with_spin_orbit_eV": 3.74}, "measured": ["Measured on BiNbO4 (phase not stated): band gap 3.5 eV.", "Measured on BiNbO4 (P-1): band gap 3.36 eV (powder, diffuse reflectance).", "Measured on BiNbO4 (phase not stated): band gap 2.6 eV.", "Measured on NbBiO4 (P-1): optical gap 3.36 eV (at an unstated temperature, by diffuse reflectance, on a polycrystal)."], "structure": {"cell": {"a": 7.176, "b": 11.265, "c": 5.112, "beta": 130.09}, "sites": [["Bi", "4e", 0, 0.134, 0.25], ["Nb", "4e", 0, 0.6002, 0.25], ["O", "8f", 0.1527, 0.2927, 0.6609], ["O", "8f", 0.2323, 0.4678, 0.1996]], "relaxed_in": "r²SCAN", "starting_structure": "a calculated one from the Alexandria database"}, "ground_state": {"method": "r²SCAN", "program": "dft", "energy_above_hull_meV_per_atom": 18, "band_gap_eV": 2.94, "band_gap_with_spin_orbit_eV": 2.7, "magnetic_order": "none"}, "notes_on_the_results": {"notes": ["At their nearest, the two edges' k-points lie 0.28 Å⁻¹ apart.", "On 48 k-points, with the screening and the empty bands cut off at 100 eV, G₀W₀'s gap is an unconverged 3.64 eV. Extrapolating the mesh, from 16 and 48 points, changes that by 0.00 eV. Extrapolating the basis, by runs with harder PAW files and cutoffs of up to 260 eV on a coarser mesh, and by a remainder that is fitted to higher cutoffs in small cells, changes it by +0.27 eV. An edge lies between the mesh's points, where the correction is interpolated. The numerical error is about ±0.08 eV, mostly from the basis.", "The remaining notes are on the crystal's structure and ground state.", "The crystal lies 18 meV per atom above another structure of this formula, a measured one (COD 1532718) in space group Pnna."]}, "run_times": {"this_property": ["G₀W₀@r²SCAN quasiparticle energies with their ground state, 4 runs (12 atoms): from 14 s (4 k-points, 411 bands, 100 eV screening cutoff) to 42 s (4 k-points, 821 bands, 165 eV screening cutoff) on 4 vCPUs (Intel Xeon), summing to 1.9 min.", "G₀W₀@r²SCAN quasiparticle energies with their ground state, 2 runs (12 atoms): 36 s (4 k-points, 1,565 bands, 260 eV screening cutoff) and 41 s (48 k-points, 411 bands, 100 eV screening cutoff) on 16 vCPUs (Intel Xeon).", "r²SCAN single point with band energies, 2 runs (12 atoms, 60 k-points): 8 s (bands at 5 k-points) and 12 s (bands at 18 k-points) on 4 vCPUs (Intel Xeon).", "r²SCAN+SOC single point with band energies (12 atoms, 60 k-points, with a search for the band edges over many further k-points): 16 s on 16 vCPUs (Intel Xeon).", "Together these used 34 vCPU-minutes."]}}